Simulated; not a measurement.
{"formula": "AuCl", "space_group": "I4_1/amd", "property": "refractive index and optical absorption", "method": {"name": "r²SCAN with spin–orbit coupling, by independent particles, with the shift that would give HSE06's gap without the coupling, and without excitons, local fields or phonons", "program": "dft", "known_error": "In our tests it missed 15 measured gaps of compounds of Tl, Pb or Bi by 0.4 eV on average, mostly too low, and eight refractive indices were 4% too high."}, "notes": ["Each transition is smeared by 0.1 eV, which limits how well an onset is placed.", "Local fields would lower the index and the absorption most for light polarised perpendicular to its chains.", "The onsets share the error of HSE06's gap. In our tests on 150 semiconductors to which it gave 1 to 4 eV, HSE06 missed the measured gap by 0.3 eV on average, and was up to about 1 eV too narrow in ionic ones.", "The remaining notes are on the crystal's structure and ground state.", "In our tests on compounds of Rh, Ir, Pd, Pt or Au with oxygen or a halogen, the gap in r²SCAN+rVV10 was typically 30 to 50% narrower than HSE06's, which may itself be too wide.", "With spin–orbit coupling a gap in r²SCAN+rVV10 is usually too narrow, so it needn't be nearer the real one than the gap without."], "caution": "Some of these results are doubtful; see the notes after them.", "structure": {"origin_choice": 2, "cell": {"a": 6.723, "c": 8.588}, "sites": [["Au", "8c", 0, 0, 0], ["Cl", "8e", 0, 0.25, 0.1844]], "relaxed_in": "r²SCAN+rVV10", "starting_structure": "a calculated one from the Materials Project"}, "values": {"refractive_index_at_long_wavelengths": 2.39, "electronic_permittivity": 5.71, "refractive_index_at_589_nm": 2.6, "refractive_index_at_589_nm_by_polarisation": {"across c": 2.56, "along c": 2.7}, "birefringence_at_long_wavelengths": 0.093, "birefringence_at_589_nm": 0.14, "abbe_number": null, "onset_of_direct_absorption_at_1_per_μm_eV": 1.88, "onset_above_band_gap_eV": 0.09, "onset_of_direct_absorption_at_10_per_μm_eV": 3.07, "direct_absorption_at_589_nm_per_μm": 1.9, "efficiency_of_an_ideal_solar_cell_0.5_μm_thick_by_direct_absorption_percent": 23.4}, "ground_state": {"method": "r²SCAN+rVV10", "program": "dft", "energy_above_hull_meV_per_atom": 9, "magnetic_order": "none"}, "notes_on_the_results": {"notes": ["Every transition is moved up by 0.36 eV, which without the coupling would make the least direct gap 2.14 eV, as in HSE06. The coupling narrows r²SCAN's least direct gap by 0.36 eV, to 1.42 eV, which the shift makes 1.78 eV. It narrows r²SCAN's band gap by 0.36 eV, and the same change turns the 2.14 eV in HSE06 into 1.78 eV.", "Some polarisation reaches 1 per μm at 1.79 eV, and at 2.34 eV all of them do, a spread of 0.55 eV. By axis, it is first reached at 2.34 eV across c and 1.79 eV along c.", "Up to 9 eV, the mean ε₂, smoothed, has peaks of 5.1 at 4.0 eV, 6.8 at 5.3 eV and 5.5 at 8.5 eV.", "Light of 589 nm lies above the direct gap, so the index there is the real part of a complex one, which we haven't tested and which can change fast with the wavelength. The mean index rises by 0.1040 from 656 to 486 nm, for an Abbe number of 15.4, which doesn't count, since the crystal absorbs at or near those wavelengths.", "Sunlight (AM1.5G) offers 20.1 mA/cm² above the band gap of 1.78 eV, of which a film 500 nm thick on a mirror, with no reflection at its front, absorbs 17.2. With only the radiative loss of a perfect absorber with that gap, a film's efficiency would be 23.4%.", "Without the coupling, by the same functional and shift, absorption would reach 1 per μm at 2.23 eV, which is 0.09 eV above its band gap of 2.14 eV; the spread between polarisations would be 0.62 eV; the index at 589 nm would be 2.55; a film's efficiency would be 16.8%."]}, "run_times": {"this_property": ["r²SCAN single point, 2 runs (8 atoms): 6 s (75 k-points) and 8 s (192 k-points) on 4 vCPUs (AMD EPYC).", "r²SCAN single point with band energies, 2 runs (8 atoms, 75 k-points): 6 s (bands at 3 k-points) and 9 s (bands at 59 k-points) on 4 vCPUs (AMD EPYC).", "HSE06 single point with band energies (8 atoms, 75 k-points, bands at 2 k-points): 20 s on 16 vCPUs (AMD EPYC).", "r²SCAN+SOC single point with band energies (8 atoms, 75 k-points, with a search for the band edges over many further k-points): 8 s on 16 vCPUs (AMD EPYC).", "r²SCAN+SOC single point with independent-particle optics (8 atoms, 75 k-points, 9,375-point k-mesh for the optics, 74 empty bands): 11 min on 32 vCPUs (AMD EPYC).", "r²SCAN single point with independent-particle optics (8 atoms, 75 k-points, 9,375-point k-mesh for the optics, 37 empty bands): 91 s on 16 vCPUs (AMD EPYC).", "r²SCAN single point with independent-particle optics (8 atoms, 5×5×5 k-mesh, 37 empty bands): 59 s on 4 vCPUs (AMD EPYC).", "Together these used 6.4 vCPU-hours."]}}